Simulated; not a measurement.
{"what": "Modifying a surface, as before an etch: added H, on bare Mo(211)", "coverage": "12 H atoms in the cell, which is 12.4 per nm², or 3/2 for each (1×1) cell of the unreconstructed face", "series": "The coverage changes, through 1, 2, 4, 6, 8, 12, 16 and 24 in the cell.", "method": "Plane-wave PAW DFT in our DFT code, with a smooth cutoff centred on 570 eV, a shifted 3×4 mesh, a dipole correction, and Gaussian smearing of 0.2 eV, extrapolated to zero. Slabs and gases were relaxed in r²SCAN+rVV10. RPBE and rev-vdW-DF2 are single points on the r²SCAN+rVV10 structures and lattice, and of those only rev-vdW-DF2 has dispersion. The cell keeps the untreated lattice, so a modified layer can be strained. Energies have no zero-point, thermal or spin–orbit terms, and none is a barrier. Each slab's energy had a search for lower electronic states, spin-polarised ones included. Each gas is the lowest of a few shapes, in each functional's own lowest spin, which needn't be the measured ground state.", "starting_surface": "Mo₆₄, over 96.8 Å². The slab was cut from the bulk crystal, with 8 atomic layers. The lowest 3 are held at the bulk's places.", "search": "Basin hopping with short anneals, on the learned potentials PET-MAD-XS and PET-MAD-S (1.6), which have no spin, tried 16,458 structures, with the added atoms on the surface, in its bonds and beneath it. The lowest structures with other added elements were also tried here, first on a learned potential. The surface's own atoms could move, but none was added or lost. A structure didn't count if a molecule had come off (but for a hydride that hydrogen bonds hold), if two like added atoms had bonded, if one lay among the held atoms, or if it stood over 6 Å above the starting top. DFT calculated 8 of them and relaxed 6, with PET-MAD-S choosing the optimiser's steps. 8 others went uncalculated, for want of time. The lowest in this cell needn't be the real surface's form, nor one that it can reach.", "known_errors": "This kind's check against measurements passed for structures, and missed for energies and levels. In r²SCAN+rVV10, 25 bond lengths of adatoms on metals, Si and Ge were off by a mean 1.3% (0.03 Å), and the commonest site was right in all 30 layers, though for I on Ni(100) the lowest structure was a rebuilt one, and not the measured overlayer. It overbound H, O, Cl and I on metals by a mean 12% of the bond to the free atom (0.41 eV in 14 cases, against a mark of 8%), and by 28% in the four with a halogen. On those 14, rev-vdW-DF2 erred by 12% and RPBE by 5%. They take the lowest calculated coverage, which can be below the measured one. In r²SCAN+rVV10, eight changes of a work function, ionisation energy or electron affinity were off by a mean 38% (0.51 eV, against a mark of 25%), and 11 of 12 measured signs were right. The largest error was 87% (2.6 eV), for O on diamond, where the search found a rebuilt layer that the real surface needn't have. Against nine measured enthalpies of reactions among main-group gases, the bare electronic energies were off by a mean 2% (0.16 eV) in r²SCAN+rVV10, 8% in RPBE, 5% in rev-vdW-DF2 and 2% in HSE06. Against four of tungsten's fluorides, which also lack spin–orbit coupling, r²SCAN+rVV10 overbound by a mean 7% (0.9 eV). Removal energies haven't been checked against measurements, and aren't etch rates. They can jump by several eV between coverages, with how well the hole heals. Of about 1,600 whose remaining atoms another calculation also reached, a fifth were over 10% lower with the rest in its lowest known form. RPBE's removal energies can be far below the others'. In one test each on Si, TiN and HfO₂, relaxing the slabs in RPBE at its own volume raised them by 1, 5 and 19% (up to 0.65 eV), which closed under a fifth of that difference. A second search, twice as hard and from another seed, ended over 0.05 eV a cell above or below the first in 3 of 78 plain overlayers, and in 33 of 76 rebuilt layers. Those 33 differed by a median 3% of the mean reaction energy (0.04 eV), and four by over 10%. On the same structures and one k-point, VASP differed from our DFT code by a mean 0.7% in both 173 reaction energies (0.01 eV) and 100 removal energies (0.03 eV).", "doubts": ["Some of these results are doubtful; see the notes after them."], "lowest_structure_in_r²SCAN+rVV10": "The added atoms lie on the surface, and break none of its back bonds.", "reaction_energies_eV (negative is downhill)": [{"reaction": "1/2 H₂(g) → H(surface)", "mean_from_the_starting_surface": {"r²SCAN+rVV10": -0.79, "RPBE": -0.56, "rev-vdW-DF2": -0.68}, "methods_on_its_sign": "they agree", "mean_from_8_to_12_in_the_cell": {"r²SCAN+rVV10": -0.62, "RPBE": -0.34, "rev-vdW-DF2": -0.53}}, {"reaction": "H(g) → H(surface)", "mean_from_the_starting_surface": {"r²SCAN+rVV10": -3.13, "RPBE": -2.85, "rev-vdW-DF2": -3.11}, "methods_on_its_sign": "they agree"}], "taking_off_an_atom": {"about": "The energy to take one atom of the surface into the gas, alone or with ligands from within 5 Å. PET-MAD-S ranked up to 12 unlike atoms that have enough within that reach, mostly with only their own and the nearest others, and DFT relaxed what the easiest of those left behind. That had no further search, so each value is an upper bound on its reaction's energy in this cell. A lone atom was taken from a modified site. Bonds and moves are net changes, since a like atom can drop into the hole. Only these products were tried.", "from_this_surface": [{"leaves_as": "Mo(g)", "its_unpaired_electrons_in_r²SCAN+rVV10": 6, "energy_eV": {"r²SCAN+rVV10": 7.62, "RPBE": 7.14, "rev-vdW-DF2": 8.24}, "methods_on_the_sign": "they agree", "bonds_cut": {"Mo–Mo": 5, "Mo–H": 2}, "net_bonds_gained_by_the_rest": {"Mo–H": 2}, "atoms_tried": 3, "largest_move_of_the_rest_Å": 1.49, "doubts": ["Some of these results are doubtful; see the notes after them."], "notes_on_the_results": {"doubts": ["It's magnetic in r²SCAN+rVV10 (1.2 μB over all atoms) but hardly or not at all in RPBE, so that may be r²SCAN's known excess of magnetism."]}}], "from_the_starting_surface": [{"leaves_as": "Mo(g)", "its_unpaired_electrons_in_r²SCAN+rVV10": 6, "energy_eV": {"r²SCAN+rVV10": 7.0, "RPBE": 6.47, "rev-vdW-DF2": 7.65}, "methods_on_the_sign": "they agree", "bonds_cut": {"Mo–Mo": 5}, "atoms_tried": 3, "largest_move_of_the_rest_Å": 0.06, "doubts": ["Some of these results are doubtful; see the notes after them."], "notes_on_the_results": {"doubts": ["It's magnetic in r²SCAN+rVV10 (1.6 μB over all atoms) but hardly or not at all in RPBE, so that may be r²SCAN's known excess of magnetism.", "In r²SCAN+rVV10 the program warned of: unconfirmed state.", "In RPBE the program warned of: unconfirmed state.", "In rev-vdW-DF2 the program warned of: unconfirmed state."]}}]}, "the_modified_layer": {"about": "All in r²SCAN+rVV10, as means over each group. For the surface's own atoms, two numbers are the values before and after the modification. Bonds are judged by distance. A back bond joins two of the starting surface's atoms, other than H and terminal groups, and counts as broken once it's 25% longer or another atom has gone into it. ICOHP (more negative for a stronger covalent bond, and not a bond energy) and the bond order ICOBI come from our DFT code's own, still provisional projection, and compare only between bonds of the same elements. Bader's charges are left out where their basins are in doubt. Löwdin's depend on the projection, and show only trends.", "added_atoms": [{"atoms": "8 H, bonded to 3 Mo", "height_over_those_Å": 0.96, "Bader_charge_e": -0.47, "Löwdin_charge_e": -0.2, "H–Mo": {"length_Å": 1.966, "range_Å": [1.91, 2.03], "ICOHP_eV": -1.65, "ICOBI": 0.24}}, {"atoms": "4 H, bonded to 2 Mo", "height_over_those_Å": 1.31, "Bader_charge_e": -0.47, "Löwdin_charge_e": -0.27, "H–Mo": {"length_Å": 1.892, "ICOHP_eV": -2.14, "ICOBI": 0.34}}], "lowest_and_highest_added_atom_over_the_starting_top_Å": [0.63, 1.43], "mean_distance_to_the_nearest_like_added_atom_Å": {"H": 2.56}, "the_surface's_atoms": [{"atoms": "8 Mo, bonded to 1 H of the added atoms", "rise_Å": 0.01, "Bader_charge_e": [0.05, 0.2], "change_of_Löwdin_charge_e": 0.09, "back_bonds_an_atom": {"before": 7.0, "kept": 7.0}, "kept_back_bonds": {"to": "Mo", "length_Å": [2.704, 2.714], "ICOHP_eV": [-2.13, -2.07], "ICOBI": [0.56, 0.537]}}, {"atoms": "4 Mo, bonded to 2 H of the added atoms", "rise_Å": 0.11, "Bader_charge_e": [-0.16, 0.37], "change_of_Löwdin_charge_e": 0.25, "back_bonds_an_atom": {"before": 5.0, "kept": 5.0}, "kept_back_bonds": {"to": "Mo", "length_Å": [2.644, 2.666], "ICOHP_eV": [-2.58, -2.3], "ICOBI": [0.743, 0.657]}}, {"atoms": "4 Mo, bonded to 4 H of the added atoms", "rise_Å": 0.04, "Bader_charge_e": [-0.16, 0.48], "change_of_Löwdin_charge_e": 0.25, "back_bonds_an_atom": {"before": 5.0, "kept": 5.0}, "kept_back_bonds": {"to": "Mo", "length_Å": [2.644, 2.681], "ICOHP_eV": [-2.58, -2.06], "ICOBI": [0.743, 0.571]}}], "broken_back_bonds_in_the_cell": 0, "the_cell's_net_and_summed_absolute_moments_μB": {"before": [0.0, 1.5], "after": [-0.0, 1.1], "note": "1.1 of that last sum lies on the held atoms at the slab's back, and not in the modified layer."}}, "levels_eV": {"work_function_before_and_after": {"r²SCAN+rVV10": [4.2, 4.75], "RPBE": [3.93, 4.55], "rev-vdW-DF2": [4.35, 4.91]}, "its_change": {"r²SCAN+rVV10": 0.55, "RPBE": 0.62, "rev-vdW-DF2": 0.56}}, "other_structures": {"others_that_r²SCAN+rVV10_relaxed_to_within_0.01_to_0.2_eV_a_cell": 2, "some_with_other_sites_or_bonds (which needn't be the next lowest)": [{"r²SCAN+rVV10_energy_above_this_one_eV_a_cell": 0.1, "added_atoms": "6 H bonded to 2 Mo; 6 H bonded to 3 Mo. Broken bonds of the surface's own: 0."}, {"r²SCAN+rVV10_energy_above_this_one_eV_a_cell": 1.11, "added_atoms": "7 H bonded to 3 Mo; 4 H bonded to 2 Mo; 1 H bonded to 4 Mo, with at least one of those over 0.6 Å above it. Broken bonds of the surface's own: 0."}]}, "structure": {"about": "Relaxed in r²SCAN+rVV10, in Cartesian Å, and without its 32 deepest atoms.", "cell": [[10.891, 0.0, 0.0], [0.0, 8.893, 0.0], [0.0, 0.0, 28.0]], "added": ["H 5.01 8.89 12.21", "H 2.28 0.00 12.21", "H 10.45 8.89 12.21", "H 7.73 0.00 12.21", "H 4.90 3.21 11.42", "H 10.34 3.20 11.42", "H 7.62 3.20 11.42", "H 2.17 3.20 11.42", "H 10.34 5.69 11.42", "H 4.90 5.69 11.42", "H 7.62 5.69 11.42", "H 2.17 5.69 11.42"], "others": ["Mo 3.64 0.00 10.89", "Mo 6.36 0.00 10.89", "Mo 9.09 0.00 10.89", "Mo 0.92 0.00 10.89", "Mo 3.57 4.45 10.82", "Mo 9.01 4.45 10.82", "Mo 6.29 4.45 10.82", "Mo 0.85 4.45 10.82", "Mo 4.53 6.73 9.72", "Mo 9.98 6.73 9.72", "Mo 4.53 2.16 9.72", "Mo 7.25 6.73 9.72", "Mo 9.98 2.16 9.72", "Mo 1.81 6.73 9.72", "Mo 7.25 2.16 9.72", "Mo 1.81 2.16 9.72", "Mo 5.50 4.45 8.41", "Mo 8.22 4.45 8.41", "Mo 0.05 4.45 8.41", "Mo 2.77 4.45 8.41", "Mo 5.49 0.00 8.39", "Mo 0.05 0.00 8.39", "Mo 8.22 0.00 8.39", "Mo 2.77 0.00 8.39", "Mo 0.93 6.67 7.16", "Mo 6.37 2.22 7.16", "Mo 6.37 6.67 7.16", "Mo 0.93 2.22 7.16", "Mo 9.09 2.22 7.16", "Mo 9.09 6.67 7.16", "Mo 3.65 2.22 7.16", "Mo 3.65 6.67 7.16"]}, "notes_on_the_results": {"doubts": ["It's magnetic in r²SCAN+rVV10 (1.1 μB over all atoms) but hardly or not at all in RPBE, so that may be r²SCAN's known excess of magnetism.", "Of the starting surface: It's magnetic in r²SCAN+rVV10 (1.5 μB over all atoms) but hardly or not at all in RPBE, so that may be r²SCAN's known excess of magnetism."]}, "run_times": ["r²SCAN+rVV10 relaxation of the starting surface in our DFT code, with other functionals' single points (64 atoms): 2,673 s on 32 vCPUs (AMD EPYC).", "r²SCAN+rVV10 relaxations of a gas in our DFT code, with other functionals' single points, 3 runs (1 to 2 atoms): 29 to 924 s each on 8 vCPUs (AMD EPYC).", "relaxations with the treatment undone, on the learned potential PET-MAD-S (1.6): 21 s on 32 vCPUs (AMD EPYC 9755).", "r²SCAN+rVV10 relaxations of the surfaces that products leave behind, in our DFT code, with other functionals' single points, 2 runs (63 to 75 atoms): 2,198 to 2,229 s each on 32 vCPUs (AMD EPYC).", "basin hopping on the learned potentials PET-MAD-XS and PET-MAD-S (1.6), 2 runs (76 atoms): 1,262 to 1,778 s each on 16 vCPUs (AMD EPYC, Intel Xeon).", "r²SCAN+rVV10 relaxations of a coverage's candidates in our DFT code, with other functionals' single points, 2 runs (76 atoms): 7,513 to 26,271 s each on 32 vCPUs (AMD EPYC, Intel Xeon).", "relaxations with a learned potential, and not DFT (76 atoms): 1 s on one shared H100."]}